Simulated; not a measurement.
{"formula": "Ca2AgO3", "space_group": "C2/m", "property": "phonon spectrum", "method": {"name": "harmonic phonons by finite displacements in r²SCAN", "program": "Our DFT code for the forces and phonopy 4.13 for the interpolation, with our own scripts for the force constants and sums", "known_error": "In our tests of r²SCAN, 11 of 136 crystals with a measured structure had an imaginary mode, and in 7 crystals whose lowest mode was at 20i to 73i cm⁻¹, VASP's lay within 9 cm⁻¹ of it."}, "notes": ["The force constants are from frozen waves at 8 distinct wavevectors, on a superlattice that is at least 6 Å across.", "Its magnetic state has less symmetry than its space group, as has any distortion that comes with it, which can split modes, and where it makes two kinds of one named point, the softer is listed.", "The zone's boundary is listed only where a wave doubles the cell.", "The dispersion's lines are in the reciprocal axes of the conventional cell, and run from Γ up to the wave that doubles the primitive cell. A point with * is interpolated, which is least sure for the lowest branches, and can make a real mode imaginary. On a superlattice under 10 Å across, a low mode with * can be off by half or more, as one was in our test of HfVGe. The moments make some equivalent directions unlike. Each line is only one of those, and its indices don't say which. Without the LO–TO splitting, its longitudinal modes may be too low at ζ = 0, and any interpolated point is less sure.", "A negative frequency is an imaginary one.", "Wavevectors q are in the reciprocal axes of the conventional cell.", "The remaining notes are on the crystal's structure and ground state.", "r²SCAN can choose the wrong magnetic order, or give one to a crystal that really has none."], "caution": "Some of these results are doubtful; see the notes after them.", "values": {"has_imaginary_modes": true, "most_imaginary_frequency_cm-1": -130, "most_imaginary_at": "q = (1/2, 1/2, 0)", "highest_frequency_cm-1": 522, "optical_frequencies_at_gamma_cm-1": [124, 173, 187, 204, 248, 260, 289, 295, 297, 314, 384, 402, 403, 411, 478], "frequencies_at_zone_boundary_cm-1": {"q = (1/2, 1/2, 0)": [-130, 91, 127, 129, 135, 148, 161, 218, 232, 279, 283, 287, 315, 333, 388, 410, 480, 510], "q = (1/2, 1/2, 1/2)": [-130, 100, 133, 140, 189, 207, 222, 230, 265, 286, 303, 315, 320, 353, 409, 415, 442, 493], "q = (1, 0, 0)": [85, 105, 112, 115, 133, 165, 208, 237, 263, 263, 290, 302, 321, 366, 415, 418, 423, 515], "q = (1, 0, 1/2)": [96, 104, 110, 148, 187, 194, 224, 275, 277, 294, 313, 313, 351, 372, 405, 407, 423, 478], "q = (0, 0, 1/2)": [100, 109, 133, 187, 187, 193, 195, 268, 277, 293, 315, 330, 335, 377, 382, 396, 441, 492]}, "dispersion_cm-1": {"(ζ, 0, 0)": {"ζ = 0": [0, 0, 0, 124, 173, 187, 204, 248, 260, 289, 295, 297, 314, 384, 402, 403, 411, 478], "ζ = 1/4*": [28, 28, 50, 123, 168, 184, 201, 251, 261, 281, 293, 303, 315, 380, 397, 406, 420, 483], "ζ = 1/2*": [54, 55, 96, 119, 155, 177, 193, 257, 262, 269, 294, 302, 318, 374, 401, 412, 425, 496], "ζ = 3/4*": [76, 83, 114, 126, 135, 168, 194, 253, 261, 263, 292, 301, 320, 368, 411, 416, 424, 510], "ζ = 1": [85, 105, 112, 115, 133, 165, 208, 237, 263, 263, 290, 302, 321, 366, 415, 418, 423, 515]}, "(0, ζ, 0)": {"ζ = 0": [0, 0, 0, 124, 173, 187, 204, 248, 260, 289, 295, 297, 314, 384, 402, 403, 411, 478], "ζ = 1/4*": [54, 73, 88, 124, 170, 181, 194, 217, 242, 275, 286, 296, 298, 360, 388, 417, 437, 494], "ζ = 1/2*": [-127, 89, 122, 132, 134, 158, 162, 214, 236, 273, 279, 289, 313, 340, 383, 416, 466, 520], "ζ = 3/4*": [86, 89, 121, 131, 145, 167, 211, 222, 232, 251, 284, 292, 308, 375, 382, 414, 448, 519], "ζ = 1": [85, 105, 112, 115, 133, 165, 208, 237, 263, 263, 290, 302, 321, 366, 415, 418, 423, 515]}, "(0, 0, ζ)": {"ζ = 0": [0, 0, 0, 124, 173, 187, 204, 248, 260, 289, 295, 297, 314, 384, 402, 403, 411, 478], "ζ = 1/8*": [36, 37, 62, 125, 172, 197, 216, 254, 255, 287, 294, 314, 315, 384, 389, 402, 420, 477], "ζ = 1/4*": [70, 72, 100, 151, 171, 199, 238, 248, 263, 286, 306, 315, 343, 371, 383, 400, 432, 477], "ζ = 3/8*": [94, 99, 119, 175, 175, 204, 215, 259, 271, 291, 315, 320, 348, 369, 382, 397, 440, 486], "ζ = 1/2": [100, 109, 133, 187, 187, 193, 195, 268, 277, 293, 315, 330, 335, 377, 382, 396, 441, 492]}}, "density_of_states": {"bin_width_cm-1": 40, "percent_of_modes": [0, 2, 10, 10, 10, 9, 11, 17, 5, 7, 10, 3, 5, 0], "percent_imaginary": 1.5}, "mean_frequency_cm-1": null, "zero_point_energy_meV_per_atom": null, "vibrational_entropy_J_per_K_mol_atoms": null, "isochoric_heat_capacity_J_per_K_mol_atoms": null}, "structure": {"cell": {"a": 10.363, "b": 4.633, "c": 3.444, "beta": 102.18}, "sites": [["Ag", "2a", 0, 0, 0], ["Ca", "4i", 0.3346, 0, 0.3451], ["O", "2b", 0, 0.5, 0], ["O", "4i", 0.1743, 0, 0.746]], "relaxed_in": "r²SCAN", "starting_structure": "a calculated one from the Alexandria database"}, "ground_state": {"method": "r²SCAN", "program": "our DFT code", "energy_above_hull_meV_per_atom": 39, "magnetic_order": "antiferromagnetic"}, "notes_on_the_results": {"notes": ["With so small a gap the electrons are smeared by 0.15 eV, as a metal's are, which can put some of them across it.", "The band gap in r²SCAN is too small for Born charges, so the LO–TO splitting is left out near Γ, and the top of each band of modes may be too low. So may the highest frequency, and any gap between the bands may be too wide or not be real.", "There are imaginary modes at 4 of the 8 wavevectors that were calculated. The lowest calculated mode is 130i cm⁻¹ at q = (1/2, 1/2, 0). It has 98% of its kinetic energy on O, and moves the atoms mostly along b. O moves furthest. So the crystal would distort at 0 K, unless zero-point motion prevents it. Heat can make such a structure stable, which harmonic phonons can't show.", "The sums over the modes don't count as values, since they need every mode to be real. With every imaginary mode, which is 1.5% of all, taken as a real one of the same size, the sums over the zone give a mean frequency of 267 cm⁻¹, a zero-point energy of 49.6 meV per atom, and at 298 K an entropy of 23.8 and a heat capacity of 21.4 J/(K·mol of atoms).", "The forces are those of its calculated antiferromagnetic order at 0 K.", "The remaining notes are on the crystal's structure and ground state.", "Learned potentials relaxed some other structures of this formula and put them higher, and DFT didn't calculate them, so one may still be lower.", "In r²SCAN, a gap as narrow as this crystal's is often half the real one, or less."]}, "run_times": {"this_property": ["Our DFT code, r²SCAN single point, 97 runs (spin-polarised): from 46 s (12 atoms, 640 k-points) to 3.0 min (24 atoms, 320 k-points) on 16 vCPUs (AMD EPYC), summing to 2.8 h.", "phonopy, phonon spectrum and thermal properties from given force constants (6 atoms): 2 s on 4 vCPUs (AMD EPYC).", "phonopy, phonon density of states from given force constants (6 atoms): 2 s on 4 vCPUs (AMD EPYC).", "phonopy, phonon dispersion from given force constants (6 atoms): 2 s on 4 vCPUs (AMD EPYC).", "Together these used 44 vCPU-hours."]}}